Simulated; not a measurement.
{"formula": "TlPaNpO6", "space_group": "Imma", "property": "relaxed structure and formation energy", "method": {"name": "r²SCAN", "program": "dft", "known_error": "On compounds of Pa to Cm in our tests, with or without rVV10, it missed over 50 measured formation enthalpies by 0.07 to 0.08 eV per atom and 147 volumes by 2.2% on average."}, "notes": ["A learned potential took the relaxation's first steps, and DFT finished it. No distortion of lower symmetry was looked for, except any that an order of spins or orbitals brings, so the crystal may be unstable against one.", "The values with spin–orbit coupling rest on a further run, with no atom moved and the spins started along c. All the others leave it out. With Pa to Cm we haven't tested the coupling's effect on the formation energy against measurement, and it can differ much between functionals and between programs.", "The hull is built from a list of measured and predicted phases of these elements, in the same method. Most of those were relaxed by a learned potential and then loosely by DFT, which in a few left the potential's cell as it was.", "In our tests the cohesive energies of Th to Cm missed by up to 1 eV per atom.", "Without spin–orbit coupling, which lowers free atoms of Tl, Pb, Bi and Po, the cohesive energy is too high.", "A label such as O1 counts that element's sites, in the structure's order.", "The formation energy is relative to hcp Tl, tetragonal Pa, α-Np and O₂ molecules.", "Our list of phases has no other structure of this formula, so none was compared.", "Few compounds of Pa have been made, so a missing competing phase is likelier than usual.", "A partly filled 5f shell has several states in r²SCAN, and a calculation can end in one that is up to 0.1 eV per atom above the lowest, with another gap and another ranking of the magnetic orders.", "The moments on neptunium are the spins alone, without the orbital moment, which opposes the spin and is usually as large or larger. The real moments on neptunium, and their order, may be quite different, or they may vanish.", "Protactinium and neptunium have no stable isotopes, so this crystal is radioactive.", "Its gap is called direct or indirect in the zone of the magnetic cell, which is twice as large as the crystal's primitive cell and folds its bands. r²SCAN puts the filled 5f levels of neptunium too high and the empty ones too low, so the real gap may be much wider than r²SCAN's, as it was by 1.5 to 2 eV in our tests of three dioxides.", "With spin–orbit coupling a gap in r²SCAN is usually too narrow, so it needn't be nearer the real one than the gap without.", "r²SCAN can choose the wrong magnetic order, or give one to a crystal that really has none."], "caution": "Some of these results are doubtful; see the notes after them.", "values": {"formation_energy_eV_per_atom": -2.934, "energy_above_hull_meV_per_atom": 81, "cohesive_energy_eV_per_atom": 6.25, "band_gap_eV": 1.98, "gap_is_direct": true, "least_direct_gap_eV": 1.98, "density_g_per_cm3": 7.22, "volume_Å3_per_atom": 19.65, "magnetic_order": "antiferromagnetic", "kind_of_order_is_decided_in_this_method": true, "net_moment_μB_per_formula_unit": 0.0, "formation_energy_with_spin_orbit_eV_per_atom": -2.956, "band_gap_with_spin_orbit_eV": 1.61, "dimensions_of_bonding": 3, "is_polar": false, "nearest_neighbours_Å": {"Np–O": 2.05, "Pa–O": 2.17, "Tl–O": 2.59}, "neighbours": {"Tl": "1 O at 2.59 Å [8 more O at 3.54 to 3.56 Å]", "Pa": "6 O at 2.17 Å [PaO₆ octahedron, angles 87 to 93°]", "Np": "6 O (4 at 2.05 and 2 at 2.08 Å) [NpO₆ octahedron]", "O1": "2 Np at 2.08 Å (144° apart)", "O2": "2 Pa at 2.17 Å (132° apart) and 1 Tl at 2.59 Å", "O3": "1 Np at 2.05 Å and 1 Pa at 2.17 Å"}, "shortest_distances_of_other_pairs_Å": {"Np–Np": 3.95, "Pa–Pa": 3.96, "Pa–Np": 3.98, "Tl–Pa": 3.99}, "lowest_mixture_of_other_formulas": [{"formula": "Tl2Np2O7", "space_group": "Imma", "share_of_atoms": 0.611, "formation_energy_eV_per_atom": -2.484, "structure_is_by_analogy": true}, {"formula": "Pa2O5", "space_group": "R-3m", "share_of_atoms": 0.389, "formation_energy_eV_per_atom": -3.848, "structure_is_from": "our own calculations"}], "energy_above_that_mixture_meV_per_atom": 81}, "structure": {"cell": {"a": 7.904, "b": 7.923, "c": 11.296}, "sites": [["Tl", "4e", 0, 0.25, 0.6932], ["Pa", "4a", 0, 0, 0], ["Np", "4c", 0.25, 0.25, 0.25], ["O", "4e", 0, 0.25, 0.3072], ["O", "4e", 0, 0.25, 0.9225], ["O", "16j", 0.192, 0.0651, 0.1298]], "relaxed_in": "r²SCAN", "before_relaxation": {"source": "a calculated one from the Alexandria database", "space_group": "Imma", "cell": {"a": 7.968, "b": 7.985, "c": 11.329}, "sites": [["Tl", "4e", 0, 0.25, 0.6881], ["Pa", "4a", 0, 0, 0], ["Np", "4c", 0.25, 0.25, 0.25], ["O", "4e", 0, 0.25, 0.3074], ["O", "4e", 0, 0.25, 0.923], ["O", "16j", 0.1926, 0.0655, 0.129]]}}, "notes_on_the_results": {"notes": ["Through its 6 O, Pa shares corners with 2 Pa (Pa–O–Pa 132°) and 4 Np. Through its 6 O, Np shares corners with 4 Pa and 2 Np (Np–O–Np 144°). That count leaves out Tl.", "Its band edges weren't searched for again with spin–orbit coupling, so its gap with that may be too wide."]}, "run_times": {"relaxation_and_ground_state": ["The learned potential PET-OMat, first guess at the structure, which DFT may not use (18 atoms): 13 s on 4 vCPUs (Intel Xeon).", "r²SCAN single point, 8 runs: from 16 s (18 atoms, 16 k-points, light settings) to 2.0 min (36 atoms, 8 k-points, spin-polarised, light settings) on 4 vCPUs (Intel Xeon), summing to 7.6 min.", "r²SCAN single point, 9 runs (spin-polarised): from 28 s (36 atoms, 16 k-points, light settings) to 2.3 min (36 atoms, 8 k-points, light settings) on 16 vCPUs (Intel Xeon), summing to 9.4 min.", "r²SCAN relaxation, 4 runs (spin-polarised): from 51 s (18 atoms, 128 k-points, 2 steps) to 3.3 min (36 atoms, 64 k-points, 3 steps) on 16 vCPUs (Intel Xeon), summing to 7.0 min.", "r²SCAN single point with band energies, 3 runs (36 atoms, spin-polarised): from 53 s (8 k-points, bands at 12 k-points) to 3.3 min (64 k-points, bands at 40 k-points) on 16 vCPUs (Intel Xeon), summing to 6.3 min.", "r²SCAN+SOC single point with band energies (36 atoms, 8 k-points, bands at 12 k-points): 14 min on 16 vCPUs (Intel Xeon).", "Together these used 10 vCPU-hours."]}}